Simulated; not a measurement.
{"series": "Li in elemental metals, between the sites", "what_changes": "the host", "about": "These values are gathered from the members' own records, and the series may have further members that aren't given here. A pair of members is compared in the methods that have both. The methods disagree on it if two put it in opposite orders, each by more than any stated margin, and it's otherwise too close to tell if one is within that margin. Signs are counted likewise. A percentage is null where the mean size is within the margin. Agreement between methods doesn't show that they're right.", "quantities": [{"quantity": "the solution energy from the guest's element, in eV", "methods_and_checks": [{"for": ["Ti", "Zr", "Nb", "Hf", "Ta", "β-Ta", "β-W"], "about": "Calculated in the DFT code at 0 K, at r²SCAN's structures, which began from a learned potential's search. The other methods are single points. These solution energies haven't been checked against measurements."}, {"for": ["V"], "about": "The other methods are single points. These solution energies haven't been checked against measurements."}], "members": [{"member": "Ti", "r²SCAN": 2.77, "PBEsol": 2.7, "RPBE": 2.73, "optB86b-vdW": 2.74}, {"member": "V"}, {"member": "Zr", "r²SCAN": 2.37, "PBEsol": 2.43, "RPBE": 2.39, "optB86b-vdW": 2.44}, {"member": "Nb", "r²SCAN": 3.34, "PBEsol": 3.58, "RPBE": 3.4, "optB86b-vdW": 3.53}, {"member": "Hf", "r²SCAN": 2.86, "PBEsol": 2.87, "RPBE": 2.83, "optB86b-vdW": 2.87}, {"member": "Ta", "r²SCAN": 3.98, "PBEsol": 4.21, "RPBE": 3.97, "optB86b-vdW": 4.14}, {"member": "β-Ta", "r²SCAN": 3.05, "PBEsol": 3.02, "RPBE": 3.01, "optB86b-vdW": 2.99}, {"member": "β-W", "r²SCAN": 5.42, "PBEsol": 5.29, "RPBE": 5.24, "optB86b-vdW": 5.2}]}, {"quantity": "the migration barrier as an interstitial, along the easiest direction, in eV", "methods_and_checks": [{"for": ["Ti", "Zr", "Nb", "Hf", "Ta", "β-Ta", "β-W"], "about": "Calculated in the DFT code at 0 K, at r²SCAN's structures, which began from a learned potential's search. The other methods are single points. Fast diffusers' activation energies in Ti and Zr were on average 24% off the measured ones. That misses our mark for the values."}, {"for": ["V"], "about": "The other methods are single points. Fast diffusers' activation energies in Ti and Zr were on average 24% off the measured ones. That misses our mark for the values."}], "members": [{"member": "Ti", "note": "Its own record lists a doubt.", "r²SCAN": 0.2, "PBEsol": 0.23, "RPBE": 0.14, "optB86b-vdW": 0.19}, {"member": "V"}, {"member": "Zr", "r²SCAN": 0.19, "PBEsol": 0.06, "RPBE": 0.08, "optB86b-vdW": 0.06}, {"member": "Nb", "note": "Its own record lists a doubt.", "r²SCAN": 0.02, "PBEsol": 0.01, "RPBE": 0.01, "optB86b-vdW": 0.01}, {"member": "Hf", "r²SCAN": 0.28, "PBEsol": 0.21, "RPBE": 0.17, "optB86b-vdW": 0.2}, {"member": "Ta", "note": "Its own record lists a doubt.", "r²SCAN": 0.0, "PBEsol": -0.01, "RPBE": -0.01, "optB86b-vdW": -0.01}, {"member": "β-Ta", "r²SCAN": 0.77, "PBEsol": 0.76, "RPBE": 0.71, "optB86b-vdW": 0.74}, {"member": "β-W", "r²SCAN": 0.26, "PBEsol": 0.27, "RPBE": 0.26, "optB86b-vdW": 0.27}]}]}